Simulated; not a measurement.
{"formula": "La2CrN4", "space_group": "Pnma", "property": "relaxed structure and formation energy", "method": {"name": "r²SCAN", "program": "dft", "known_error": "On compounds other than oxides and halides in our tests, it missed measured formation enthalpies by 0.06 eV per atom and volumes by 1.6% on average. Its competing phases and elements may have used any of our builds. Put on one zero, their energies agreed within 0.13 meV per atom in nine of ten, but about one magnetic run in fifty ended in another state."}, "notes": ["A learned potential took the relaxation's first steps, and DFT finished it. No distortion of lower symmetry was looked for, except any that an order of spins or orbitals brings, so the crystal may be unstable against one.", "The hull is built from a list of measured and predicted phases of these elements, in the same method. Most of those were relaxed by a learned potential and then loosely by DFT, which in a few left the potential's cell as it was.", "In our tests the cohesive energies of 22 transition metals missed by 0.4 eV per atom on average, and a compound carries its elements' errors in proportion.", "A label such as La1 counts that element's sites, in the structure's order.", "Our list of phases has no other structure of this formula, so none was compared.", "The gap in r²SCAN is typically 20 to 30% too narrow, by our tests."], "structure": {"cell": {"a": 7.3, "b": 5.552, "c": 10.063}, "sites": [["La", "4c", 0.0169, 0.25, 0.1901], ["La", "4c", 0.3452, 0.25, 0.9242], ["Cr", "4c", 0.2745, 0.25, 0.5742], ["N", "4c", 0.0087, 0.25, 0.912], ["N", "4c", 0.2093, 0.25, 0.4086], ["N", "8d", 0.1786, 0.5026, 0.6417]], "relaxed_in": "r²SCAN", "before_relaxation": {"source": "a calculated one from the Alexandria database", "space_group": "Pnma", "cell": {"a": 7.315, "b": 5.575, "c": 10.115}, "sites": [["La", "4c", 0.0155, 0.25, 0.1908], ["La", "4c", 0.345, 0.25, 0.9269], ["Cr", "4c", 0.2757, 0.25, 0.5744], ["N", "4c", 0.0118, 0.25, 0.9136], ["N", "4c", 0.2079, 0.25, 0.4084], ["N", "8d", 0.1795, 0.5045, 0.6427]]}}, "values": {"formation_energy_eV_per_atom": -1.357, "energy_above_hull_meV_per_atom": 0, "cohesive_energy_eV_per_atom": 5.71, "band_gap_eV": 1.74, "gap_is_direct": false, "least_direct_gap_eV": 1.79, "density_g_per_cm3": 6.28, "volume_Å3_per_atom": 14.57, "magnetic_order": "none", "dimensions_of_bonding": 3, "is_polar": false, "nearest_neighbours_Å": {"Cr–N": 1.71, "La–N": 2.46}, "neighbours": {"La1": "9 N at 2.46 to 2.97 Å, 3 Cr (1 at 3.19 and 2 at 3.37 Å) and 8 La at 3.59 to 4.08 Å", "La2": "8 N at 2.46 to 3.15 Å, 4 Cr (1 at 3.13, 2 at 3.28 and 1 at 3.56 Å) and 8 La at 3.59 to 4.08 Å [2 more N at 3.40 Å]", "Cr": "4 N (2 at 1.71, 1 at 1.72 and 1 at 1.73 Å) and 6 La at 3.13 to 3.37 Å [CrN₄ tetrahedron, angles 106 to 112°]", "N1": "1 Cr at 1.72 Å and 4 La (1 at 2.46, 1 at 2.80 and 2 at 2.97 Å)", "N2": "1 Cr at 1.73 Å and 4 La (1 at 2.46, 1 at 2.61 and 2 at 2.81 Å)", "N3": "1 Cr at 1.71 Å and 4 La at 2.59 to 2.89 Å"}, "lowest_mixture_of_other_formulas": [{"formula": "La3CrN5", "space_group": "I4/mcm", "share_of_atoms": 0.857, "formation_energy_eV_per_atom": -1.403, "structure_is_from": "Alexandria"}, {"formula": "CrN", "space_group": "Fm-3m", "share_of_atoms": 0.095, "formation_energy_eV_per_atom": -0.862, "structure_is_from": "the Materials Project"}, {"formula": "N2", "space_group": "Pa-3", "share_of_atoms": 0.048, "formation_energy_eV_per_atom": -0.016, "structure_is_from": "the Materials Project"}], "energy_above_that_mixture_meV_per_atom": -71}, "notes_on_the_results": {"notes": ["Through its 9 N, La1 shares faces with 4 La, edges with 6 La and 3 Cr, and corners with 5 La and 3 Cr. Through its 8 N, La2 shares faces with 4 La and 1 Cr, edges with 4 La and 2 Cr, and corners with 5 La and 1 Cr. Through its 4 N, Cr shares a face with 1 La, edges with 5 La, and corners with 4 La.", "The formation energy is relative to double hcp La, antiferromagnetic bcc Cr and N₂ molecules.", "The relaxed crystal is itself among the listed phases, one from Alexandria.", "No moments survive from a start with parallel spins.", "The band gap is indirect, from a point near k = (0, 0.16, 0) to the zone-boundary point k = (0, 0.5, 0.5). The least direct gap lies at Γ. Here k is in the reciprocal axes of the conventional cell."]}, "run_times": {"relaxation_and_ground_state": ["The learned potential PET-OMat, first guess at the structure, which DFT may not use (28 atoms): 9 s on 4 vCPUs (AMD EPYC).", "r²SCAN single point (28 atoms, 24 k-points, spin-polarised): 33 s on 4 vCPUs (AMD EPYC).", "r²SCAN single point (28 atoms, 96 k-points): 15 s on 16 vCPUs (AMD EPYC).", "r²SCAN relaxation (28 atoms, 24 k-points, 7 steps): 13 s on 16 vCPUs (AMD EPYC).", "r²SCAN single point with band energies, 2 runs (28 atoms, 24 k-points): 10 s (bands at 26 k-points) and 22 s (bands at 59 k-points) on 16 vCPUs.", "Together these used 19 vCPU-minutes."]}}